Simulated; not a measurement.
{"formula": "Ni2GaSi3", "space_group": "C222_1", "property": "plasma frequency and Fermi velocity", "method": {"name": "r²SCAN", "program": "The DFT code and BoltzTraP2 26.3.1", "known_error": "In our tests on 28 metals, its plasma frequencies missed the measured ones by 13% in the median and were mostly too high, most of all in the magnets Fe and FeSn, at 1.7 and 2.6 times the measured."}, "notes": ["BoltzTraP2 interpolated the bands from 538 irreducible k-points. The sums over the Fermi surface are at 300 K, without spin–orbit coupling. The plasma frequency is Drude's, unscreened. All electrons are taken to have one mean free path λ, which isn't calculated. Correlations that make electrons heavier are left out."], "values": {"plasma_frequency_eV": 4.82, "rms_fermi_velocity_1e5_m_per_s": 8.93, "resistivity_times_mean_free_path_1e-16_ohm_m2": 19.5, "lowest_plasma_frequency_eV": 3.54, "highest_plasma_frequency_eV": 5.44, "resistivity_times_mean_free_path_along_best_axis_1e-16_ohm_m2": 15.9, "resistivity_times_mean_free_path_along_worst_axis_1e-16_ohm_m2": 31.0}, "structure": {"cell": {"a": 5.472, "b": 10.427, "c": 5.468}, "sites": [["Ni", "4b", 0, 0.1343, 0.25], ["Ni", "4b", 0, 0.3647, 0.25], ["Ga", "4a", 0.2552, 0, 0], ["Si", "4a", 0.7568, 0, 0], ["Si", "8c", 0.155, 0.2485, 0.594]], "relaxed_in": "r²SCAN", "starting_structure": "a calculated one, made by putting other elements into a structure from the Materials Project or the Crystallography Open Database and relaxing it with the learned potential PET-OMat"}, "ground_state": {"method": "r²SCAN", "program": "dft", "energy_above_hull_meV_per_atom": 59, "magnetic_order": "none"}, "notes_on_the_results": {"notes": ["The plasma frequency is 5.44 eV along c, 5.25 along a and 3.54 along b, with a root mean square of 4.82. On their own k-mesh, these sums have 0.14 states per eV and atom at the Fermi level.", "The resistivity times λ is 15.9 × 10⁻¹⁶ Ω m² along c, 17.0 along a and 31.0 along b, with a harmonic mean of 19.5.", "The remaining notes are on the crystal's structure and ground state.", "The crystal lies 59 meV per atom above another structure of this formula, one from our own calculations in space group P-4m2."]}, "run_times": {"this_property": ["r²SCAN single point with band energies, 5 runs (12 atoms, 300 k-points): from 11 s (bands at 83 k-points) to 29 s (bands at 538 k-points) on 16 vCPUs (AMD EPYC), summing to 1.8 min.", "BoltzTraP2, band interpolation and Boltzmann transport, 3 runs (12 atoms, 6 bands): from 9 s (232 irreducible k-points) to 13 s (83 irreducible k-points) on 4 vCPUs (AMD EPYC), summing to 33 s.", "Together these used 30 vCPU-minutes."]}}